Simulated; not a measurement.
{"formula": "Hf2Fe", "space_group": "Fd-3m", "property": "magnetocrystalline anisotropy and orbital moments", "method": {"name": "r²SCAN with spin–orbit coupling, in the projected form, by second variation, summed by tetrahedra, without the spins' canting", "program": "dft", "known_error": "On 20 ferromagnetic metals in our tests, given their measured structures and orders, it had the measured easy direction for 16 and the anisotropy constant within a factor of two for 10, but another order can reverse its sign. r²SCAN has no unique form for spins that can tilt. On 60 random magnets with small cells, in the DFT code but with smearing, older PAW data and coarser k-meshes, the spin–orbit part in its multicollinear form, which we trust less, differed from the projected form's by a median of 21%, and had the other sign for 6."}, "notes": ["With so heavy an element, second variation can be a third off a self-consistent result.", "The anisotropy is for 0 K, and includes the dipolar energy. We haven't tested the orbital moments against measurements.", "An element's sites are numbered as they come in the structure.", "The remaining notes are on the crystal's structure and ground state.", "r²SCAN puts the magnetic metals Cr, Fe and Co too low in energy beside many of their compounds, so one that has been made can seem unstable, most of all where that element is among its competing phases.", "r²SCAN can give a metal moments that are too large, or that the real one lacks, and can choose the wrong order."], "caution": "The crystal's structure or ground state is in some doubt; see the notes after the results.", "values": {"anisotropy_constant_MJ_per_m3": 1.01, "anisotropy_energy_meV_per_magnetic_atom": 0.35, "easy_axis": "c", "hard_axis": "[1 −1 0]", "direction_is_clear_of_the_k_point_error": true, "orbital_moments_μB": {"spins along c": {"Hf1": -0.032, "Hf2": -0.013, "Fe": 0.042}, "spins along [110]": {"Hf1": -0.038, "Hf2": -0.014, "Fe": 0.033}}}, "structure": {"origin_choice": 2, "cell": {"a": 12.056}, "sites": [["Hf", "16c", 0, 0, 0], ["Hf", "48f", 0.4358, 0.125, 0.125], ["Fe", "32e", 0.2132, 0.2132, 0.2132]], "relaxed_in": "r²SCAN", "starting_structure": "a measured one from the Crystallography Open Database"}, "ground_state": {"method": "r²SCAN", "program": "dft", "energy_above_hull_meV_per_atom": 81, "magnetic_order": "antiferromagnetic"}, "notes_on_the_results": {"notes": ["In the calculated order, spins are parallel out to 3.01 Å, and opposed in half of the Fe–Fe pairs at 4.35 Å and in half at 5.29 Å. The real crystal's pattern can be another.", "Spin–orbit coupling is added to the collinear state by second variation. In r²SCAN the spin moments within atomic spheres are Hf1 ±0.28 and 0.00; Hf2 ±0.25 and ±0.07; Fe ±2.16 μB.", "The easiest direction is c. Spins along [110] cost 0.346 meV per magnetic atom more, and along [1 −1 0], the hardest, 0.988. The barrier between the first two is K = 1.01 MJ/m³, to within about 0.23 from the k-points and how they are summed. The order has less symmetry than the crystal, and this is for the domain whose spins are reversed by the shortest step along [011] and kept by that along [110].", "In meV per magnetic atom, the energy along [110] less that along c is made of +0.191 from spin–orbit coupling in second variation with smearing, +0.158 from removing the smearing and −0.004 from the dipolar fields between the atoms (without a sample's shape). Half the change in each element's spin–orbit energy is Hf +0.092, Fe +0.066. That splits what two elements cause together equally between them, and would add up to the first part if second order were exact. The shares leave out what removing the smearing adds, so they are at best a rough guide to which element causes the anisotropy.", "Orbital moments are means over a site's atoms, projected on orthogonalised (Löwdin) atomic orbitals, in second variation, and positive where parallel to the atom's spin.", "The dipolar part is summed over the spin density of the run without spin–orbit coupling. It leaves out each atom's field on itself, taking an atom to be all the points that lie nearest to it.", "In its projected form, r²SCAN sees the spin density only along the direction that is being tested, so a tilt of the spins away from that direction has no exchange field. Symmetry lets the spins cant when they lie along some of these directions. The projected form leaves out the energy of that canting, which can exceed the whole anisotropy, and reverse its sign.", "The finest k-mesh has 1,458 points. The directions' energies are summed on it by tetrahedra, which have no smearing but converge more slowly with the k-mesh. The density, the spin and orbital moments and the elements' shares have a Gaussian smearing of 0.1 eV. The PAW data and the cutoff, of 561 eV, are the defaults of the DFT code.", "The remaining notes are on the crystal's structure and ground state.", "In its magnetic order, a distortion strains the crystal by up to 0.2% and shifts atoms by up to 0.03 Å, which is averaged out in the structure that is given."]}, "run_times": {"this_property": ["r²SCAN single point (48 atoms, 54 k-points, spin-polarised): 46 s on 60 vCPUs (Intel Xeon).", "NumPy and SciPy, dipolar sum over the spin density: 16 s on 60 vCPUs (Intel Xeon).", "r²SCAN single point with force-theorem magnetic anisotropy, continued from the converged state, 2 runs (48 atoms, 54 k-points, spin-polarised): 13 min (432-point k-mesh for the non-self-consistent bands) and 39 min (1,458-point k-mesh for the non-self-consistent bands) on 60 vCPUs (Intel Xeon).", "Together these used 53 vCPU-hours."]}}